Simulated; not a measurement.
{"material": "amorphous Zr₀.₆Sc₀.₄O₁.₈ on InAs", "family": "amorphous insulators on silicon, germanium and other cubic channels", "design": {"channel": "InAs", "host": "Zr", "guest": "Sc", "share": 0.4, "nitrogen": 0}, "what": "one cell of amorphous Zr₀.₆Sc₀.₄O₁.₈", "formula": "Sc14Zr21O63", "method": "Quenched from the melt with the learned potential PET-MAD, which also gave the vibrations, and relaxed with its cell in r²SCAN (our DFT code). The gap with vibrations is from one snapshot, so its difference from the gap at rest is noisy. A gap is at Γ. It passes over one filled level for every 20 anions, and up to as many empty ones that are spread over fewer than ten atoms. The optical permittivity is from r²SCAN in VASP.", "check_against_measurements": {"summary": "This method failed its check, against internal photoemission from one group on 12 channels and photoemission from seven groups on silicon. Between channels, a change in the insulator's conduction edge over the channel's valence edge was 0.68 eV off (root mean square), where 0.5 was allowed and predicting no change gives 0.70. A change of insulator was 0.69 eV off for electrons, against 0.64, and 0.87 for holes, against 0.92. Without silica, both were about twice as far off as predicting no change. Against internal photoemission, the conduction edges of insulators other than silica lay 0.5 eV too low on silicon, on average, and 0.5 eV too high on germanium. Barriers for holes were 0.7 eV too high on average, and Al₂O₃'s and HfO₂'s on silicon 0.9 to 2.3 eV too high. Nine of the alloy channels weren't compared, SiGe among them. The channel's gap, which the barrier for electrons subtracts, is unchecked, as are the density, the permittivity and the bonds.", "properties": {}}, "caveats": ["By our own rule, a cell is partly crystallised if its cations' strongest Bragg peak is over half a perfect crystal's. Glassy ones have 0.15 to 0.4 of it, and some lie between.", "The hybrid's gaps of these glasses can miss those of real films by about 2 eV either way. Silica's is 9.9 eV against a measured 8.9 (Afanas'ev and Stesmans, 2000)."], "quench_ps": 13.8, "partly_crystallised": false, "density_g_cm3": 4.422, "optical_permittivity_zz": 4.093, "gap_ev": {"r2scan": 4.196, "hse06": 5.314, "dielectric_dependent_pbe0": 6.025, "dielectric_dependent_pbe0_with_vibrations": 5.445}, "cations": {"Sc": {"anions_around": 6.0, "median_bond_angstrom": 2.128}, "Zr": {"anions_around": 6.143, "median_bond_angstrom": 2.099}}, "largest_force_left_ev_angstrom": 0.031, "structure_from_learned_potential": {"lattice_angstrom": [[11.067, 0.0, 0.0], [0.0, 11.067, 0.0], [0.0, 0.0, 11.067]], "sites_fractional": [["O", 0.4001, 0.1617, 0.5945], ["O", 0.8902, 0.0317, 0.5249], ["O", 0.466, 0.6248, 0.8423], ["O", 0.0424, 0.9371, 0.84], ["Sc", 0.183, 0.8398, 0.9154], ["Zr", 0.1494, 0.3659, 0.1377], ["O", 0.433, 0.4336, 0.7071], ["Sc", 0.886, 0.8489, 0.4826], ["Zr", 0.2073, 0.6752, 0.1384], ["O", 0.7876, 0.4991, 0.0112], ["O", 0.9919, 0.4632, 0.9481], ["Sc", 0.278, 0.2396, 0.3794], ["O", 0.8512, 0.6962, 0.908], ["O", 0.5454, 0.5857, 0.4546], ["O", 0.9664, 0.36, 0.1689], ["Sc", 0.645, 0.4733, 0.1161], ["O", 0.9513, 0.2629, 0.6299], ["O", 0.773, 0.0148, 0.7332], ["Sc", 0.2173, 0.9016, 0.4015], ["Zr", 0.4791, 0.8144, 0.8423], ["O", 0.082, 0.6929, 0.9958], ["O", 0.9274, 0.8033, 0.6615], ["Zr", 0.8378, 0.3576, 0.3047], ["O", 0.1686, 0.2909, 0.5252], ["Zr", 0.3343, 0.9949, 0.6577], ["Zr", 0.8876, 0.3086, 0.9972], ["Zr", 0.0232, 0.6121, 0.3736], ["O", 0.2184, 0.2101, 0.2025], ["Sc", 0.032, 0.1495, 0.5013], ["O", 0.4132, 0.3599, 0.4727], ["O", 0.3878, 0.933, 0.4848], ["O", 0.6978, 0.5563, 0.697], ["O", 0.3288, 0.2862, 0.8567], ["Sc", 0.3124, 0.071, 0.1295], ["Zr", 0.0938, 0.7347, 0.6299], ["Zr", 0.5512, 0.2303, 0.5052], ["Zr", 0.7143, 0.7724, 0.0173], ["O", 0.0716, 0.5581, 0.2008], ["Zr", 0.4088, 0.4443, 0.8988], ["O", 0.7059, 0.8138, 0.4955], ["O", 0.873, 0.9362, 0.3083], ["Zr", 0.535, 0.5858, 0.6574], ["Zr", 0.303, 0.2966, 0.6795], ["Sc", 0.5731, 0.2098, 0.1897], ["Zr", 0.7805, 0.082, 0.3784], ["O", 0.6032, 0.6522, 0.1229], ["O", 0.3175, 0.8976, 0.8167], ["O", 0.5143, 0.7635, 0.6595], ["O", 0.7477, 0.2905, 0.1327], ["O", 0.6497, 0.0506, 0.2516], ["O", 0.8431, 0.7273, 0.1586], ["O", 0.1739, 0.0708, 0.4125], ["O", 0.3186, 0.7646, 0.0261], ["O", 0.7395, 0.5107, 0.2825], ["O", 0.1999, 0.1244, 0.7239], ["Zr", 0.8123, 0.1999, 0.724], ["Sc", 0.9315, 0.5967, 0.0647], ["O", 0.3541, 0.6456, 0.2489], ["O", 0.6655, 0.2557, 0.6366], ["Zr", 0.6805, 0.678, 0.3625], ["O", 0.5023, 0.9796, 0.7307], ["O", 0.0872, 0.2584, 0.9964], ["O", 0.9837, 0.5555, 0.7211], ["O", 0.9555, 0.4474, 0.4231], ["O", 0.691, 0.258, 0.3758], ["O", 0.1994, 0.878, 0.5959], ["O", 0.4471, 0.1569, 0.3389], ["O", 0.1272, 0.5829, 0.5222], ["O", 0.9171, 0.1517, 0.8858], ["O", 0.5444, 0.3994, 0.987], ["O", 0.1888, 0.0121, 0.0055], ["O", 0.1847, 0.6986, 0.7831], ["O", 0.5743, 0.8111, 0.2932], ["O", 0.1166, 0.8091, 0.2202], ["O", 0.8391, 0.9137, 0.013], ["O", 0.5142, 0.3949, 0.2314], ["Sc", 0.6382, 0.9108, 0.6407], ["Zr", 0.5053, 0.9744, 0.3515], ["O", 0.2444, 0.4903, 0.0112], ["O", 0.2529, 0.4134, 0.2945], ["O", 0.6786, 0.8211, 0.8283], ["O", 0.9239, 0.1986, 0.3616], ["Sc", 0.9444, 0.8741, 0.1631], ["O", 0.3585, 0.9257, 0.2413], ["Zr", 0.8658, 0.8872, 0.8224], ["Sc", 0.4623, 0.7728, 0.1521], ["Zr", 0.1042, 0.1145, 0.8821], ["Sc", 0.8233, 0.5312, 0.8177], ["O", 0.0609, 0.7888, 0.4449], ["O", 0.622, 0.049, 0.4933], ["O", 0.4608, 0.1369, 0.082], ["O", 0.1757, 0.4241, 0.7304], ["Sc", 0.0475, 0.4233, 0.5916], ["O", 0.5471, 0.8544, 0.013], ["O", 0.8018, 0.3448, 0.8358], ["Zr", 0.4161, 0.4879, 0.339], ["Zr", 0.1213, 0.5424, 0.8539], ["O", 0.8618, 0.6777, 0.4046]]}, "structure_after_r2scan": {"lattice_angstrom": [[10.783, 0.24, 0.277], [0.24, 11.323, -0.64], [0.277, -0.64, 10.978]], "sites_fractional": [["O", 0.412, 0.1779, 0.6229], ["O", 0.9096, 0.0431, 0.5095], ["O", 0.4271, 0.6375, 0.8014], ["O", 0.0583, 0.9105, 0.8173], ["Sc", 0.1897, 0.8233, 0.9271], ["Zr", 0.1679, 0.3739, 0.0799], ["O", 0.4223, 0.4129, 0.7205], ["Sc", 0.9095, 0.846, 0.456], ["Zr", 0.1972, 0.671, 0.1427], ["O", 0.7992, 0.4605, 0.0143], ["O", 0.0412, 0.4733, 0.9854], ["Sc", 0.2994, 0.3185, 0.3786], ["O", 0.8387, 0.6387, 0.8924], ["O", 0.556, 0.6172, 0.4366], ["O", 0.9492, 0.3631, 0.1641], ["Sc", 0.6336, 0.4512, 0.113], ["O", 0.9849, 0.2415, 0.6277], ["O", 0.7531, 0.0167, 0.6996], ["Sc", 0.2288, 0.8782, 0.3765], ["Zr", 0.4924, 0.814, 0.8227], ["O", 0.0593, 0.7129, 0.0242], ["O", 0.9281, 0.8253, 0.6447], ["Zr", 0.8447, 0.3566, 0.3196], ["O", 0.1923, 0.2897, 0.5238], ["Zr", 0.35, 0.0055, 0.6638], ["Zr", 0.8701, 0.2853, 0.9966], ["Zr", 0.0639, 0.5871, 0.4045], ["O", 0.2216, 0.2679, 0.2113], ["Sc", 0.0551, 0.1482, 0.4654], ["O", 0.4584, 0.415, 0.4792], ["O", 0.4469, 0.9368, 0.5018], ["O", 0.6603, 0.5179, 0.6771], ["O", 0.2897, 0.3392, 0.9102], ["Sc", 0.2701, 0.0759, 0.1785], ["Zr", 0.1089, 0.7812, 0.6481], ["Zr", 0.547, 0.2564, 0.5205], ["Zr", 0.7388, 0.7677, 0.9904], ["O", 0.0887, 0.5419, 0.2097], ["Zr", 0.3999, 0.496, 0.9003], ["O", 0.7291, 0.8125, 0.473], ["O", 0.8729, 0.9273, 0.2982], ["Zr", 0.5101, 0.5688, 0.6246], ["Zr", 0.2786, 0.3008, 0.7221], ["Sc", 0.5626, 0.2078, 0.1994], ["Zr", 0.7887, 0.0858, 0.3674], ["O", 0.5528, 0.6112, 0.1922], ["O", 0.3119, 0.8822, 0.8041], ["O", 0.5414, 0.753, 0.6502], ["O", 0.7188, 0.2699, 0.1067], ["O", 0.6575, 0.0554, 0.2391], ["O", 0.8141, 0.7151, 0.1492], ["O", 0.1833, 0.0507, 0.3595], ["O", 0.3147, 0.7477, 0.0299], ["O", 0.7575, 0.5061, 0.2584], ["O", 0.2174, 0.1304, 0.7599], ["Zr", 0.8275, 0.1779, 0.6892], ["Sc", 0.9124, 0.5479, 0.1353], ["O", 0.3253, 0.6985, 0.2824], ["O", 0.7018, 0.2637, 0.6087], ["Zr", 0.6988, 0.6899, 0.3283], ["O", 0.5075, 0.9759, 0.7469], ["O", 0.0663, 0.2372, 0.9889], ["O", 0.9155, 0.4739, 0.7357], ["O", 0.9615, 0.439, 0.4343], ["O", 0.6894, 0.2659, 0.3649], ["O", 0.2128, 0.9108, 0.5787], ["O", 0.4479, 0.1829, 0.3662], ["O", 0.0818, 0.596, 0.5858], ["O", 0.912, 0.1055, 0.8637], ["O", 0.5697, 0.4731, 0.9436], ["O", 0.1691, 0.9991, 0.0305], ["O", 0.1484, 0.6916, 0.7955], ["O", 0.5921, 0.8294, 0.2732], ["O", 0.1166, 0.8263, 0.2328], ["O", 0.8618, 0.8974, 0.0003], ["O", 0.4913, 0.3871, 0.2204], ["Sc", 0.6211, 0.9175, 0.5973], ["Zr", 0.5132, 0.9941, 0.3395], ["O", 0.2981, 0.5121, 0.0715], ["O", 0.2533, 0.4952, 0.3763], ["O", 0.7011, 0.8361, 0.8276], ["O", 0.9334, 0.1954, 0.3417], ["Sc", 0.9547, 0.8449, 0.148], ["O", 0.3659, 0.9259, 0.2457], ["Zr", 0.8576, 0.926, 0.8057], ["Sc", 0.4578, 0.7688, 0.1599], ["Zr", 0.1026, 0.08, 0.8908], ["Sc", 0.7486, 0.477, 0.8243], ["O", 0.0945, 0.7669, 0.4531], ["O", 0.6354, 0.0626, 0.4804], ["O", 0.4339, 0.1129, 0.1238], ["O", 0.1525, 0.4391, 0.7461], ["Sc", 0.0387, 0.411, 0.6036], ["O", 0.5529, 0.7813, 0.9988], ["O", 0.7869, 0.3007, 0.8375], ["Zr", 0.4321, 0.5408, 0.3245], ["Zr", 0.0277, 0.5701, 0.847], ["O", 0.8996, 0.6712, 0.3587]]}, "run_times": ["r²SCAN and HSE06 on the channel's crystal in our DFT code (8 atoms): 52 s on 16 vCPUs (AMD EPYC).", "melt, quench and vibrations of the glass with PET-MAD, 6 runs (98 atoms): 1,811 to 2,428 s each on 4 vCPUs (AMD EPYC).", "r²SCAN relaxation of the glass in our DFT code, 6 runs (98 atoms): 125 to 551 s each on 16 vCPUs (AMD EPYC, Intel Xeon).", "levels of the glass in our DFT code, once with HSE06 and twice with dielectric-dependent PBE0, 6 runs (98 atoms): 196 to 336 s each on 16 vCPUs (AMD EPYC, Intel Xeon).", "melt and quench of the insulator on the channel with PET-MAD, 10 runs (254 atoms): 724 to 1,426 s each on 16 vCPUs (AMD EPYC, Intel Xeon).", "r²SCAN relaxation of the stack in our DFT code, 10 runs (254 atoms): 342 to 1,064 s each on 16 vCPUs (AMD EPYC, Intel Xeon)."]}